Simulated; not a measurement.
{"formula": "YZr2Co2", "space_group": "I4/mmm", "property": "magnetic ordering temperature, exchange couplings and magnons", "method": {"name": "r²SCAN linear response, with a classical Monte Carlo", "program": "The DFT code and UppASD 6.0.2"}, "notes": ["The spins are turned slightly, with all the electrons free to relax, and the energy is mapped on E = −Σ J e·e over pairs of unit vectors, so a positive J favours parallel spins.", "The Curie–Weiss temperature is much rougher than an ordering temperature, and can have the wrong sign where couplings compete.", "A coupling's neighbours are the number of such pairs that an atom of its first site has, on average.", "The remaining notes are on the crystal's structure and ground state.", "r²SCAN puts the magnetic metals Cr, Fe and Co too low in energy beside many of their compounds, so one that has been made can seem unstable, most of all where that element is among its competing phases."], "caution": "Some of these results are doubtful; see the notes after them.", "values": {"neel_temperature_K": 98, "mean_field_temperature_K": 140, "curie_weiss_temperature_K": -92, "model_keeps_the_order": true, "magnon_bandwidth_meV": 171, "fastest_magnon_speed_km_per_s": 43, "mean_spins_by_hirshfeld_partitioning_μB": {"Co": 0.56}, "chief_couplings": [{"pair": "Co–Co", "distance_Å": 2.19, "neighbours": 1, "spins": "parallel", "J_meV": 6.41}, {"pair": "Co–Co", "distance_Å": 4.22, "neighbours": 4, "spins": "opposed", "J_meV": -6.84}, {"pair": "Co–Co", "distance_Å": 4.92, "neighbours": 4, "spins": "parallel", "J_meV": -0.16}, {"pair": "Co–Co", "distance_Å": 6.24, "neighbours": 4, "spins": "parallel", "J_meV": 0.87}, {"pair": "Co–Co", "distance_Å": 6.61, "neighbours": 4, "spins": "parallel", "J_meV": -0.33}, {"pair": "Co–Co", "distance_Å": 7.87, "neighbours": 1, "spins": "parallel", "J_meV": -1.57}, {"pair": "Co–Co", "distance_Å": 7.87, "neighbours": 4, "spins": "opposed", "J_meV": -0.27}, {"pair": "Co–Co", "distance_Å": 10.07, "neighbours": 2, "spins": "parallel", "J_meV": -0.72}]}, "structure": {"cell": {"a": 4.409, "c": 10.068}, "sites": [["Y", "2a", 0, 0, 0], ["Zr", "4d", 0, 0.5, 0.25], ["Co", "4e", 0, 0, 0.3912]], "relaxed_in": "r²SCAN", "starting_structure": "a calculated one from the Alexandria database"}, "ground_state": {"method": "r²SCAN", "program": "dft", "energy_above_hull_meV_per_atom": 156, "magnetic_order": "antiferromagnetic", "kind_of_order_is_decided_in_this_method": false}, "notes_on_the_results": {"notes": ["The state that began with all its spins parallel has lost its moments, and lies 2.8 meV per spin above this order in r²SCAN, which is far less than parallel spins do in the model. So its spins don't follow the model, and none of these values can be relied on.", "In this calculation it is a metal. The moment on Y (0.15 μB) counts as induced, and not as a spin. Induced moments are by Hirshfeld's partitioning. The spins of Co are given the atoms' own moments, by Hirshfeld's partitioning, since the DFT code's figure for the moment that turns with each is much smaller, or of the other sign. The magnons depend on that choice, and are rough.", "All of one atom's couplings add up to: Co +36.1 meV. In such a sum each counts as positive where it favours this order. The model fades them out between 12 and 24 Å, and each sum is of the faded ones, though the chief couplings are given whole. In the model, parallel spins lie 30 meV per spin above this order, with the structure held.", "In the model this order is stable against every small turn, so no spiral, canting or other order lies lower.", "Moments this small change their size as they turn, which the model leaves out, so the temperatures may be wrong by a factor of two or more.", "The magnons are from linear spin-wave theory without anisotropy. The long waves' speed in the slowest direction couldn't be settled. The higher magnons would be broadened by the electrons' spin flips. The model holds these small moments at a fixed size, so its magnons may be far off.", "The response is on a k-mesh of 432 points, with a smearing of 0.1 eV.", "A metal's distant couplings converge slowly. In our test on 142 metals of up to 16 atoms, by the force theorem, a k-mesh 1.5 times as fine, with the couplings faded out by 36 Å, changed the mean-field temperature by a median 1%. It changed those stiffnesses and magnon speeds that we would give as values by a median 3%, and one in ten by over 14%, and it reversed the order's stability against small turns in 9 of the metals.", "The remaining notes are on the crystal's structure and ground state.", "The magnetic order is undecided, since the lowest states are too close to rank with confidence. DFT often gives a metal weak moments that the real one lacks, so this one's may not be real."]}, "run_times": {"this_property": ["r²SCAN single point (10 atoms, 72 k-points, spin-polarised, light settings): 26 s on 4 vCPUs (Intel Xeon).", "r²SCAN single point with exchange couplings (10 atoms, 432 k-points, spin-polarised): 15 min on 8 vCPUs (Intel Xeon).", "UppASD, classical Heisenberg Monte Carlo temperature scan with the model's ground state and spin waves (4 spins and 2,330 couplings per cell, supercells of some thousands of spins): 5.7 min on 4 vCPUs (AMD EPYC).", "Together these used 2.4 vCPU-hours."]}}